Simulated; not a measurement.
{"formula": "ZnIn2S4", "space_group": "Fd-3m", "property": "point defect", "of": {"defect": "Sn on In's site"}, "method": {"name": "DD-RSH-CAM supercell at one k-point, with the atoms held where r²SCAN left them after a search in PBEsol, and corrected for its size", "program": "VASP 6.6.1, with our DFT code for the band gap and the permittivities, and pydefect 0.10.1 for the correction", "known_error": "Seventeen donors' levels were 0.19 eV from measured ones on average, but the six deeper than 0.1 eV were 0.4 off and the worst 1.7."}, "notes": ["Charges from +1 to −1 were calculated, in a supercell of 56 atoms whose images lie 10.6 Å apart. There, at one mean-value k-point, away from Γ, VASP relaxed ten defect structures with PBEsol, and then, with r²SCAN, the best at each charge that the defect held. A relaxation stops, often at its first step in the second functional, once it is predicted to gain under 4 meV more in the first or 8 meV in the second, and that gain is counted. One that runs out of steps may have up to 50 meV left. The size correction (after Kumagai and Oba) uses a static permittivity of 13.0.", "VASP then ran DD-RSH-CAM on four of the defect's structures and on the perfect cell, with the atoms held. Those are the states that were stable in r²SCAN or might become so, and the hybrid hasn't tested any other charge. The valence-band top is the perfect cell's highest level, moved by r²SCAN's step from its k-point to the true top, and the gap of 2.8 eV is DD-RSH-CAM's by our DFT code. DD-RSH-CAM's share of exact exchange falls from 100% at short range to 15% at long range, which is the inverse of the crystal's electronic permittivity, and is half way between at 0.4 Å.", "Only the nearest neighbours are listed, so longer bonds may be left out.", "The remaining notes are on the crystal's structure and ground state.", "The gap in r²SCAN is typically 20 to 30% too narrow, by our tests."], "caution": "Some of these results are doubtful; see the notes after them.", "structure": {"origin_choice": 2, "cell": {"a": 10.641}, "sites": [["Zn", "8a", 0.125, 0.125, 0.125], ["In", "16d", 0.5, 0.5, 0.5], ["S", "32e", 0.254, 0.254, 0.254]], "relaxed_in": "r²SCAN", "starting_structure": "a calculated one from the Materials Project"}, "values": {"host_band_gap_eV": 2.77, "stable_charges": [1, 0, -1], "further_charges_may_be_stable": true, "transition_levels": [{"charges": "+1/0", "above_valence_band_eV": 2.4, "below_conduction_band_eV": 0.37}, {"charges": "0/-1", "above_valence_band_eV": 2.48, "below_conduction_band_eV": 0.29}]}, "ground_state": {"method": "r²SCAN", "program": "our DFT code", "energy_above_hull_meV_per_atom": 0, "magnetic_order": "none"}, "notes_on_the_results": {"notes": ["As the Fermi level rises through the gap, the defect's charge goes from +1 to 0, then −1. (+1/0) lies 2.40 eV above the valence-band top and 0.37 eV below the conduction-band bottom. (0/−1) lies 2.48 eV above the valence-band top and 0.29 eV below the conduction-band bottom.", "Counting from the valence-band top, the study from r²SCAN's energies, in HSE06's gap of 2.4 eV, has (+1/0) at 1.83 eV. That puts (+1/0) 0.53 eV below HSE06's conduction-band bottom. That study's energy at a charge of 0 isn't plain r²SCAN's, whose self-interaction tends to spread a carrier. The trapped electron's energy is taken from its orbital, as calculated in the same structure without that carrier. Not all of that study's levels are settled.", "At a charge of +1, it has 6 S at 2.57 Å, where In had 6 S at 2.62 Å. At a charge of 0, with one unpaired electron and 40% of the atoms' spin on one Sn, it has 6 S at 2.68 Å, where In had 6 S at 2.62 Å. At a charge of −1, it has 6 S at 2.79 Å, where In had 6 S at 2.62 Å.", "With self-interaction taken out, the study in r²SCAN traps an electron 0.53 eV from the conduction-band bottom, at a charge of 0. Methods can differ by half an eV or more on such a carrier, even on one structure.", "No starting structure put a second electron into the first one's distortion, so a state with two may lie lower than any here, which would deepen its level or add one.", "The charge 0 is stable by only 0.04 eV, which is within this method's error, so it may not be stable at all."]}, "run_times": {"this_property": ["Our DFT code, r²SCAN DFPT permittivity and Born charges with their ground state (14 atoms, 4×4×4 k-mesh, further k-points of its own for the field's response): 14 s on 16 vCPUs (AMD EPYC).", "Our DFT code, RPA@r²SCAN dielectric matrix at one q-point with its ground state (14 atoms, 1 k-point, 1,257 empty bands, 150 eV screening cutoff): 20 s on 16 vCPUs (Intel Xeon).", "Our DFT code, DD-RSH-CAM single point (14 atoms, 3×3×3 k-mesh): 29 s on 16 vCPUs (Intel Xeon).", "Our DFT code, DD-RSH-CAM's screened stand-in single point with band energies (14 atoms, 3×3×3 k-mesh, bands at 1 k-point): 61 s on 16 vCPUs (Intel Xeon).", "Our DFT code, r²SCAN single point (14 atoms, 3×3×3 k-mesh): 7 s on 4 vCPUs (Intel Xeon).", "Our DFT code, HSE06 single point with band energies (14 atoms, 3×3×3 k-mesh, bands at 1 k-point): 37 s on 16 vCPUs (Intel Xeon).", "Our DFT code, r²SCAN single point with band energies (14 atoms, 4×4×4 k-mesh, bands at 4 k-points): 8 s on 4 vCPUs (Intel Xeon).", "Our DFT code, r²SCAN DFPT Γ-point phonons, permittivity and Born charges with their ground state (14 atoms, 4×4×4 k-mesh, further k-points of its own for the field's response): 37 s on 16 vCPUs (AMD EPYC).", "pydefect, finite-size charge corrections, 16 runs: 2 to 6 s each on 4 vCPUs, summing to 48 s.", "Its runs, timed or not, include those on the perfect crystal, and the semilocal search for the defect's structures."]}}